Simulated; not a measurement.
{"formula": "Ba2Sr3Ag2", "space_group": "C2/m", "property": "electric field gradients and quadrupole couplings", "method": {"name": "r²SCAN", "program": "dft", "known_error": "In our tests on 74 crystals, none a known magnet or with a U, 83 quadrupole couplings lay typically 10% from the measured ones, but small ones can be far off, and in four salts with nearly degenerate d orbitals Fe's Mössbauer splittings were mostly 1.6 to 3 times too large."}, "notes": ["The gradients are those of the magnetic state, whose order, uneven filling of the orbitals or slight distortion can give a site a gradient or an asymmetry that the structure's symmetry forbids.", "The remaining notes are on the crystal's structure and ground state.", "r²SCAN can give a metal moments that are too large, or that the real one lacks, and can choose the wrong order."], "caution": "Some of these results are doubtful; see the notes after them.", "structure": {"cell": {"a": 14.48, "b": 4.484, "c": 10.8, "beta": 117.74}, "sites": [["Ba", "4i", 0.3321, 0, 0.1995], ["Sr", "2a", 0, 0, 0], ["Sr", "4i", 0.1209, 0, 0.4288], ["Ag", "4i", 0.3361, 0, 0.7633]], "relaxed_in": "r²SCAN", "starting_structure": "a calculated one from the Alexandria database"}, "values": {"sites": null}, "ground_state": {"method": "r²SCAN", "program": "dft", "energy_above_hull_meV_per_atom": 22, "magnetic_order": "ferromagnetic", "kind_of_order_is_decided_in_this_method": false}, "notes_on_the_results": {"notes": ["The gradients are for atoms at rest. Vzz is the tensor's principal value of largest size, in 10²¹ V/m², and η its asymmetry. C_Q is the size of eQVzz/h, for ¹³⁷Ba, which has spin 3/2 and Q = +236 mb (Stone, IAEA, INDC(NDS)-0833, 2021). A site's number counts its element's sites in the structure's order. None is given as a value, since a gradient at Ba didn't settle.", "The gradient at Ba didn't settle, since its Vzz of about −5.58 changes by 2.17 on a coarser mesh of k-points.", "Vzz at other sites: Sr1 +2.14, Sr2 +1.84, Ag +3.80. Vzz at Sr is unsure, since it changes much with the k-points.", "At another element's site that isn't called unsure, a coarser mesh of k-points may change the gradient by up to a quarter, or by 0.04 × 10²¹ V/m² where it is small.", "The remaining notes are on the crystal's structure and ground state.", "The magnetic order is undecided, since no order with opposed spins was tried."]}, "run_times": {"this_property": ["r²SCAN single point with electric field gradients (7 atoms, 1,458 k-points, spin-polarised): 4.5 min on 32 vCPUs (AMD EPYC).", "r²SCAN single point with electric field gradients (7 atoms, 735 k-points, spin-polarised): 2.5 min on 16 vCPUs (AMD EPYC).", "Together these used 3.1 vCPU-hours."]}}